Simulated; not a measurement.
{"formula": "Zn2P2S6", "space_group": "C2/m", "property": "relaxed structure and ground state", "method": {"name": "r²SCAN", "program": "dft", "in_general": "The crystal is relaxed with density functional theory in a plane-wave PAW code, using r²SCAN, a meta-GGA functional, with spin. DFT starts from a learned potential's guess (PET-MAD or PET-OMat) where that lies near the starting structure, and from the starting structure too where the guess goes far. A few collinear magnetic orders are tried wherever a moment survives, and the relaxation keeps the starting symmetry unless such an order lowers it. All this is at 0 K, for perfectly ordered crystals, without zero-point energy, spin–orbit coupling, a Hubbard U or long-range dispersion forces."}, "notes": ["Its formula, as written here, counts as 2 formula units."], "structure": {"cell": {"a": 5.972, "b": 10.347, "c": 7.011, "beta": 106.36}, "sites": [["Zn", "4g", 0, 0.167, 0], ["P", "4i", 0.4455, 0, 0.8369], ["S", "4i", 0.2494, 0, 0.2376], ["S", "8j", 0.2438, 0.3352, 0.2375]], "relaxed_in": "r²SCAN", "starting_structure": "a calculated one from the Materials Project", "before_relaxation": {"space_group": "C2/m", "cell": {"a": 6.011, "b": 10.41, "c": 7.493, "beta": 105.37}, "sites": [["Zn", "4g", 0, 0.167, 0], ["P", "4i", 0.4493, 0, 0.847], ["S", "4i", 0.245, 0, 0.2236], ["S", "8j", 0.2384, 0.3355, 0.2238]]}}, "values": {"volume_Å3_per_atom": 20.78, "density_g_per_cm3": 3.08, "formation_energy_eV_per_atom": -0.523, "cohesive_energy_eV_per_atom": 3.27, "band_gap_eV": 2.49, "least_direct_gap_eV": 2.91, "magnetic_order": "none"}, "notes_on_the_results": {"notes": ["Relaxed Zn₂P₂S₆ (its formula unit is taken as ZnPS₃): space group C2/m, 10 atoms in the primitive cell, 20.78 Å³ per atom, 3.08 g/cm³", "Neighbours: Zn has 6 S (4 at 2.56 and 2 at 2.57 Å) [ZnS₆ octahedron, angles 85 to 95°]. P has 3 S at 2.03 Å and 1 P at 2.19 Å. S1 has 1 P at 2.03 Å and 2 Zn at 2.57 Å. S2 has 1 P at 2.03 Å and 2 Zn at 2.56 Å. The shortest Zn–Zn distance is 3.44 Å.", "The strongest bonds, judged by their lengths, form layers, and the shortest contact between those is P–S at 4.03 Å.", "Formation energy: −0.523 eV per atom, from hcp Zn (space group P6_3/mmc), black P (space group Cmce; measured enthalpies usually start from red P or else from white P, which lies higher) and orthorhombic S₈ (space group Fddd).", "Magnetism: no moments survive from a start with parallel spins.", "Band gap (r²SCAN): 2.49 eV, indirect, from a point near k = (0.33, 1, −0.4) to Γ. The least direct gap is 2.91 eV, at a point near k = (0.27, 1, −0.32). Here k is in the reciprocal axes of the conventional cell."]}, "run_times": {"this_calculation": ["r²SCAN single point (10 atoms, 48 k-points, spin-polarised): 7 s on 4 vCPUs (AMD EPYC).", "r²SCAN relaxation (10 atoms, 48 k-points, 9 steps): 12 s on 4 vCPUs (AMD EPYC).", "r²SCAN relaxation (10 atoms, 200 k-points, 2 steps): 6 s on 16 vCPUs (AMD EPYC).", "r²SCAN single point with band energies, 4 runs (10 atoms, 48 k-points): from 5 s (bands at 11 k-points) to 10 s (bands at 98 k-points) on 4 vCPUs (AMD EPYC), summing to 28 s.", "Together these used 4.7 vCPU-minutes."]}}